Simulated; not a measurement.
{"formula": "Ba4B2ON4", "space_group": "Cmce", "property": "point defect", "of": {"defect": "N on O's site"}, "method": {"name": "r²SCAN supercell at one k-point, searched from several starting structures in PBEsol, relaxed in VASP, given its energies by single points in our DFT code, corrected for its size, and set against HSE06's band edges", "program": "VASP 6.6.1 for the supercells' structures, with our DFT code for their energies, our DFT code for the band edges and the permittivity, and pydefect 0.10.1 for the correction", "known_error": "This sort of defect wasn't checked systematically, but donors' levels deeper than 0.1 eV were 0.4 eV from measured ones on average, and anion vacancies' 0.6 eV; formation energies were 0.5 eV off for Schottky and Frenkel pairs, nearly all in halides, and a like calculation of neutral oxygen vacancies was 0.8 eV off. All those tests but the oxygen vacancies' had VASP's energies for the supercells, and not our DFT code's. The cells weren't relaxed again in our DFT code, which would usually change the energies only slightly. A capture's relaxation and emission peak are more sensitive to that."}, "notes": ["Charges from +3 to −1 were calculated, in a supercell of 66 atoms whose images lie 10.3 Å apart. There, at one mean-value k-point, away from Γ, VASP relaxed 19 defect structures with PBEsol, and then, with r²SCAN, the best at each charge that the defect held. A relaxation stops, often at its first step in the second functional, once it is predicted to gain under 4 meV more in the first or 8 meV in the second, and that gain is counted. One that runs out of steps may have up to 50 meV left. The size correction (after Kumagai and Oba) uses a static permittivity of 16.3 to 18.0 by axis.", "The remaining notes are on the crystal's structure and ground state.", "The gap in r²SCAN is typically 20 to 30% too narrow, by our tests."], "caution": "Some of these results are doubtful; see the notes after them.", "values": {"host_band_gap_eV": 4.0, "stable_charges": null, "transition_levels": [{"charges": "+3/+1", "above_valence_band_eV": null, "below_conduction_band_eV": null}, {"charges": "+1/0", "above_valence_band_eV": null, "below_conduction_band_eV": null}, {"charges": "0/-1", "above_valence_band_eV": 1.74, "below_conduction_band_eV": 2.26}], "formation_energy_with_fermi_level_at_valence_band_top_eV": {"+3": null, "+1": null, "0": 1.31, "-1": 3.05}, "formation_energy_with_fermi_level_in_mid_gap_eV": 1.05, "growth_for_these_energies": {"favours_the_defect": "most", "chemical_potentials_from_elements_at_0_K_eV": {"N": -1.03, "O": -5.15}, "in_equilibrium_with": ["N₂ gas at 1000 K and 1 bar", "solid Ba₃B₂N₄ from the Materials Project", "solid Ba₁₂N₇ from our own calculations"]}, "opposite_growth": {"chemical_potentials_from_elements_at_0_K_eV": {"N": -2.4, "O": -5.42}, "in_equilibrium_with": ["solid BaO from the Materials Project", "solid BaB₆ from the Materials Project", "solid BaBON (structure by analogy)"], "adds_to_formation_energy_eV": 1.1}, "unpaired_electrons": {"+3": null, "+1": null, "0": 1, "-1": 0}, "capture_of_a_carrier": {"charge_before": 0, "captures": "electron", "zero_phonon_line_eV": 2.26, "relaxation_energy_eV": 0.67, "mean_phonon_energy_meV": 34, "huang_rhys_factor": null, "classical_barrier_to_nonradiative_capture_eV": null, "emission_peak_if_radiative_eV": 1.59, "emission_width_at_300_K_eV": 0.47}}, "structure": {"cell": {"a": 15.813, "b": 7.295, "c": 7.323}, "sites": [["Ba", "8d", 0.1741, 0, 0], ["Ba", "8f", 0, 0.1936, 0.3065], ["B", "8d", 0.3623, 0, 0], ["O", "4a", 0, 0, 0], ["N", "16g", 0.1342, 0.13, 0.6289]], "relaxed_in": "r²SCAN", "starting_structure": "a measured one from the Crystallography Open Database"}, "ground_state": {"method": "r²SCAN", "program": "our DFT code", "energy_above_hull_meV_per_atom": 0, "magnetic_order": "none"}, "notes_on_the_results": {"notes": ["Aligned by the mean electrostatic potential, HSE06's valence-band top lies 0.53 eV below r²SCAN's, and its conduction-band bottom 0.27 eV above r²SCAN's, whose gap is 3.20 eV with the supercell's settings. Unless it is said below, a deep level stays put while those edges move, so its depth changes by that edge's shift.", "The formation energies and levels are from single points in our DFT code with r²SCAN, at the same k-point, on the structures that VASP relaxed: the perfect cell's and the defect's at charges of +3, +1, 0 and −1. The elements' energies are our DFT code's too, as the chemical potentials are. The structures, the spins, the orbitals that decide which states count and the relaxation that follows a capture are VASP's. So are r²SCAN's own gap and band edges above, and the energy by which the perfect crystal traps a carrier, which therefore compares only roughly with the energies here. Any other structure's energy is VASP's, plus the two codes' difference at the nearest of those charges.", "The level (+3/+1) is where those two charges cross, but the charge +2 may be stable between them, since its electron might trap itself in so polar a crystal, and no distortion that would trap it was calculated. The charge of +1 may not be stable at all, since the state at a charge of +2 may lie lower.", "At a charge of −1, it has 6 Ba at 2.63 to 2.70 Å, where O had 6 Ba at 2.65 to 2.75 Å. At a charge of 0, with one unpaired electron and 75% of the atoms' spin on one N, it has 6 Ba at 2.63 to 2.82 Å, where O had 6 Ba at 2.65 to 2.75 Å. At a charge of +1, with two unpaired electrons and 68% of the atoms' spin on one N, it has 6 Ba at 2.72 to 2.89 Å, where O had 6 Ba at 2.65 to 2.75 Å. At a charge of +3, it has 1 N at 1.40 Å, 1 O at 1.45 Å and 2 Ba at 2.68 Å, where O had 6 Ba at 2.65 to 2.75 Å (of which 4 Ba are now 3.01 to 5.56 Å away), and lies 3.1 Å off the site, and one O atom has moved 2.5 Å towards the defect's site.", "At a charge of 0 the defect can capture an electron from the conduction-band bottom, which frees 2.26 eV. The atoms then move, by 3.0 amu^½ Å in mass-weighted distance, and give 0.67 eV to phonons, so the emission peaks at 1.59 eV. Of that relaxation, 0.32 eV is the correction for the cell's size, mostly for the ions' polarisation beyond it. The motion and its forces are only those within the cell. By the forces that set off that motion, the phonons' mean energy is 34 meV. That makes the band 0.36 eV wide at half its height in the cold, and 0.47 eV at 300 K. The classical barrier to capture and the Huang–Rhys factor are too sensitive to the small forces that were left on the initial structure to be given. Any error in HSE06's gap passes into these energies. Stiff modes rule the phonons' mean energy, so a Huang–Rhys factor made from it would be a lower bound. The electron is taken from its band's edge, though by this method it first traps itself in this crystal, by at least 0.18 eV, which would lower the zero-phonon line by as much. In our tests in GaN, this method's emission peaks were 0.15 to 0.9 eV too low.", "At a charge of +1 at least one starting structure didn't settle, or rearranged the whole cell, and is left out.", "A state at a charge of +2 isn't counted, since some of the charge is in a band.", "N₂ and O₂ are taken as no richer than at 1000 K and 1 bar, and all else is at 0 K. With the Fermi level less than 0.95 eV below the conduction-band bottom its energy is below zero, so it would form until it had pushed the Fermi level back.", "By this method, the last hole at a charge of +3 is bound hardly more deeply, if at all, than one that traps itself in the perfect crystal, which gains 0.25 eV with its self-interaction avoided. So it may belong or pass to the host, and that charge may not be stable. No charge more positive than +3 was calculated, though it may reach one, so a level may be missing, and the formation energy too high. Each charge's spin was chosen at a k-point that splits degenerate levels, and in PBEsol unless another came close there, so a higher one may be the true one. At a charge of +3 it has moved so far that it is really an interstitial beside a vacancy. Only the nearest neighbours are listed, so longer bonds may be left out. HSE06 often makes so wide a gap too narrow, by a few tenths of an eV or, in the widest, by over 2 eV, so levels may lie further from one edge or both than is given, and one just inside the true gap may be missed. The edges' error also passes into the formation energies of charged states, and of those with a shallow or localised carrier.", "With two or more holes, this defect may have a lower structure than the search found, since the atoms around it can then bond or move in more ways than were tried. So the values that this is likeliest to change aren't given, and the others are for the structures that were found."]}, "run_times": {"this_property": ["Our DFT code, r²SCAN single point (22 atoms, 36 k-points): 8 s on 4 vCPUs (AMD EPYC).", "Our DFT code, HSE06 single point with band energies, 2 runs (22 atoms, 3×3×3 k-mesh): 55 s (bands at 1 k-point) and 2.9 min (bands at 2 k-points) on 16 vCPUs.", "Our DFT code, r²SCAN single point with band energies (22 atoms, 48 k-points, bands at 4 k-points): 15 s on 4 vCPUs (AMD EPYC).", "Our DFT code, r²SCAN DFPT Γ-point phonons, permittivity and Born charges with their ground state (22 atoms, 36 k-points, further k-points of its own for the field's response): 55 s on 16 vCPUs (AMD EPYC).", "pydefect, finite-size charge corrections, 25 runs: 1 to 4 s each on 4 vCPUs (AMD EPYC), summing to 61 s.", "Our DFT code, r²SCAN single point, 5 runs (66 atoms, 1 k-point): from 20 s (charged cell) to 65 s (spin-polarised) on 4 vCPUs (Intel Xeon), summing to 3.4 min.", "Its runs, timed or not, include those on the perfect crystal, and any on an element, but not those behind its hull of competing phases."]}}